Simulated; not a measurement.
{"formula": "Fe3PtN", "space_group": "Pm-3m", "property": "vacancy", "of": {"defect": "N vacancy", "charge": 0}, "method": {"name": "r²SCAN supercell, relaxed in a fixed cell", "program": "dft", "known_error": "In 25 pure metals the vacancy's energy was 0.3 eV from the measured one on average and up to 1.1 eV off; no alloy or metallic compound was checked, and of magnetic compounds only two oxides, whose O vacancies were 0.3 and 0.9 eV too high."}, "notes": ["It is in a ferromagnetic supercell of 60 atoms that repeats every 9.4 Å.", "In the compound the chemical potential of N is at most its element's, and wherever it is lower, the vacancy costs less by as much.", "The values leave out spin–orbit coupling.", "The remaining notes are on the crystal's structure and ground state.", "r²SCAN can give a metal moments that are too large, or that the real one lacks, and can choose the wrong order."], "values": {"formation_energy_with_its_atom_put_in_its_element_eV": 0.7, "the_same_with_no_atom_moved_eV": 1.09, "element_as": "N₂ molecules", "change_of_net_moment_muB": 0.8}, "structure": {"cell": {"a": 3.847}, "sites": [["Fe", "3c", 0, 0.5, 0.5], ["Pt", "1a", 0, 0, 0], ["N", "1b", 0.5, 0.5, 0.5]], "relaxed_in": "r²SCAN", "starting_structure": "a calculated one from the Materials Project"}, "ground_state": {"method": "r²SCAN", "program": "dft", "energy_above_hull_meV_per_atom": 0, "magnetic_order": "ferromagnetic"}, "notes_on_the_results": {"notes": ["Relaxing moves the nearest atoms: 6 Fe by 0.10 Å inwards.", "A learned potential (PET-OMat) gave DFT its first guess, and found no other low minimum by pushing the atoms around this vacancy."]}, "run_times": {"this_property": ["The learned potential PET-OMat, relaxations of a supercell with a vacancy (59 atoms, 1 defect position): 64 s on 16 vCPUs (AMD EPYC).", "r²SCAN relaxation in a fixed cell, 2 runs (3×3×3 k-mesh, spin-polarised): 77 s (59 atoms, 5 steps) and 84 s (60 atoms, 4 steps) on 16 vCPUs (AMD EPYC).", "r²SCAN single point, 2 runs (5 atoms, spin-polarised): 11 s (324 k-points) and 54 s (2,592 k-points) on 4 vCPUs (AMD EPYC).", "r²SCAN single point, 2 runs (59 atoms, spin-polarised): 46 s (3×3×3 k-mesh) and 5.5 min (6×6×6 k-mesh) on 16 vCPUs (AMD EPYC).", "Together these used 2.7 vCPU-hours.", "Its runs, timed or not, include those on the perfect crystal, but not any shared ones behind its element's energy."]}}